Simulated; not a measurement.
{"formula": "Ba2BiInSe5", "space_group": "Cmc2_1", "property": "the gap in a hybrid whose share of exact exchange follows the crystal's screening", "method": {"name": "a dielectric-dependent hybrid, starting from the crystal as relaxed in r²SCAN+rVV10", "program": "dft", "run_in": "DD-r²SCANH with spin–orbit coupling", "in_general": "DD-r²SCANH is r²SCAN with a share 1/ε∞ of exact exchange at every range. Elements beyond Ni bring spin–orbit coupling, except beside some lanthanides. Zero-point motion, narrowing wide gaps by up to 1 eV, is omitted. Allowing for both, over 39 solids (Riemelmoser et al., 2026, Nat. Commun. 17, 8323) its mean error was 0.1 eV for gaps under 4.5 eV and 0.4 above. HSE06 rivals it only below 2 eV. The DFT code gives the permittivity and the levels, and our own scripts find the band edges among them.", "caveats": ["This hybrid has no fitted number, but its authors chose r²SCAN as its base by agreement with measured band gaps, and this crystal may have been among those compared."]}, "structure": {"cell": {"a": 4.325, "b": 19.093, "c": 13.23}, "sites": [["Ba", "4a", 0, 0.1134, 0], ["Ba", "4a", 0, 0.129, 0.3735], ["Bi", "4a", 0, 0.2163, 0.6632], ["In", "4a", 0, 0.442, 0.2438], ["Se", "4a", 0, 0.045, 0.6322], ["Se", "4a", 0, 0.2847, 0.0177], ["Se", "4a", 0, 0.3125, 0.32], ["Se", "4a", 0, 0.3585, 0.6843], ["Se", "4a", 0, 0.4957, 0.914]], "relaxed_in": "r²SCAN+rVV10", "starting_structure": "a measured one from the Crystallography Open Database"}, "values": {"band_gap_by_DD-r²SCANH_in_eV": 1.93, "excess_of_the_least_direct_gap_over_the_band_gap_by_DD-r²SCANH_in_eV": 0.27, "electronic_permittivity_by_r²SCAN": 7.35}, "notes_on_the_results": {"notes": ["The DFT code calculated the crystal as relaxed in r²SCAN+rVV10, with no atom moved, in the dielectric-dependent hybrid DD-r²SCANH, which here is r²SCAN with 13.6% exact exchange at every range.", "That share is the inverse of the electronic permittivity, which by perturbation theory in r²SCAN is 7.35, the mean of the principal values 6.87, 6.89 and 8.28.", "Band gap in DD-r²SCANH, with spin–orbit coupling: 1.93 eV, indirect, from a point near k = (0.26, 1, 0) to Γ. The least direct gap is 2.20 eV, at Γ. Without the coupling the band gap is 2.07 eV. The change that the coupling makes was found on a coarser k-mesh. Here k is in the reciprocal axes of the conventional cell."]}, "run_times": {"this_calculation": ["r²SCAN DFPT permittivity and Born charges with their ground state (18 atoms, 40 k-points, further k-points of its own for the field's response): 96 s on 16 vCPUs (AMD EPYC).", "r²SCAN-based global hybrid single point with band energies (18 atoms, 24 k-points, bands at 4 k-points): 2.4 min on 32 vCPUs (AMD EPYC).", "r²SCAN-based global hybrid single point with band energies (18 atoms, 10 k-points, bands at 5 k-points): 3.5 min on 16 vCPUs (Intel Xeon).", "r²SCAN+SOC single point with band energies (18 atoms, 10 k-points, with a search for the band edges over many further k-points): 41 s on 16 vCPUs (AMD EPYC).", "r²SCAN-based global hybrid+SOC single point with band energies (18 atoms, 10 k-points, bands at 1 k-point): 19 min on 16 vCPUs (AMD EPYC).", "Together these used 8.0 vCPU-hours."]}}